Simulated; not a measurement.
{"formula": "ZnS", "space_group": "P6_3mc", "property": "point defect", "of": {"defect": "In on Zn's site", "site": ["Zn", "2b", "1/3", "2/3", 0.1668]}, "method": {"name": "HSE06 supercell at one k-point, with the atoms relaxed from where r²SCAN left them after a search in PBEsol, and corrected for its size, with r²SCAN's changes of energy in a larger supercell of 192 atoms", "program": "VASP 6.6.1, with our DFT code for the band gap and the permittivities, and pydefect 0.10.1 for the correction", "known_error": "Twenty donors' levels were 0.13 eV from measured ones on average, but the eight deeper than 0.1 eV were 0.3 off and the worst 1.2; those tests had no larger supercell and no relaxation in the hybrid."}, "notes": ["Only the nearest neighbours are listed, so longer bonds may be left out. An element's sites are numbered in the order in which the structure lists them.", "The remaining notes are on the crystal's structure and ground state.", "The gap in r²SCAN is typically 20 to 30% too narrow, by our tests."], "caution": "Some of these results are doubtful; see the notes after them.", "structure": {"cell": {"a": 3.81, "c": 18.689}, "sites": [["Zn", "2a", 0, 0, 0], ["Zn", "2b", "1/3", "2/3", 0.1668], ["Zn", "2b", "1/3", "2/3", 0.8332], ["S", "2a", 0, 0, 0.1251], ["S", "2b", "1/3", "2/3", 0.2916], ["S", "2b", "1/3", "2/3", 0.9581]], "relaxed_in": "r²SCAN", "starting_structure": "a calculated one from the Materials Project"}, "values": {"host_band_gap_eV": 3.39, "stable_charges": null, "transition_levels": [{"charges": "+1/-1", "above_valence_band_eV": null, "below_conduction_band_eV": null}]}, "ground_state": {"method": "r²SCAN", "program": "our DFT code", "energy_above_hull_meV_per_atom": 0, "magnetic_order": "none"}, "notes_on_the_results": {"notes": ["Charges from +1 to −1 were calculated, in a supercell of 84 atoms whose images lie 10.1 Å apart. There, at one mean-value k-point, away from Γ, VASP relaxed 40 defect structures with PBEsol, and then, with r²SCAN, the best at each charge that the defect held. A relaxation stops, often at its first step in the second functional, once it is predicted to gain under 4 meV more in the first or 8 meV in the second, and that gain is counted. One that runs out of steps may have up to 50 meV left. The size correction (after Kumagai and Oba) uses a static permittivity of 8.4 to 8.6 by axis. Each of three sites of Zn had its own search through the charges. The numbers here are for the site Zn2, on which the defect costs least in r²SCAN, to within 0.05 eV, at a charge of 0.", "VASP then relaxed the perfect cell and four of the defect's structures in HSE06, on the same lattice. The perfect cell's atoms moved by up to 0.01 Å, which gained 0.00 eV, and the defect's structures were given the same moves beforehand. The valence-band top is the perfect cell's highest level, moved by r²SCAN's step from its k-point to the true top, and the gap of 3.4 eV is HSE06's by our DFT code.", "With r²SCAN, VASP also relaxed the states that are stable or nearly so in a larger supercell, of 192 atoms whose images lie 15.2 Å apart, and corrected them likewise. That changed their energies by −0.03 eV at +1, −0.01 eV at 0 and +0.03 eV at −1. HSE06 wasn't run in that cell, and its energies at those charges are given the same changes.", "As the Fermi level rises through the gap, the defect's charge seems to go from +1 to −1. (+1/−1) isn't settled: at a charge of 0, the study in r²SCAN, with self-interaction taken out, traps its electron, and the hybrid binds it less than that study does, and by under 0.6 eV if at all, starting from a structure from that study. Whatever that state's energy, the charges +1 and −1 cross 3.16 eV above the valence-band top and 0.23 eV below the conduction-band bottom, so the donor level is at least that deep. The charge of −1 may not be stable at all, since the state at a charge of 0 may lie lower.", "Counting from the valence-band top, the study from r²SCAN's energies, in the same gap, has (+1/0) at 2.75 eV. That study's energy at a charge of 0 isn't plain r²SCAN's, whose self-interaction tends to spread a carrier. The trapped electron's energy is taken from its orbital, as calculated in the same structure without that carrier. Not all of that study's levels are settled.", "At a charge of +1, it has 4 S at 2.45 Å, where Zn had 4 S at 2.33 Å. At a charge of −1, it has 4 S at 2.71 to 2.94 Å and 1 Zn at 3.16 Å, where Zn had 4 S at 2.33 Å, and lies 0.7 Å off the site, and one S atom has moved 1.1 Å away from the defect's site.", "The defect's own relaxation in HSE06 gained 0.02 eV at +1 and 0.02 eV at −1. With self-interaction taken out, the study in r²SCAN traps an electron 0.65 eV from the conduction-band bottom, at a charge of 0. Methods can differ by half an eV or more on such a carrier, even on one structure.", "The levels on the other sites are only for information, and are from r²SCAN's energies in the first supercell, counted from HSE06's valence-band top. On Zn1 it costs 0.01 eV more in mid-gap, and has (+1/0) at 2.75 eV. On Zn3 it costs 0.01 eV more in mid-gap, and has (+1/0) at 2.76 eV; (0/−1) unsettled at 3.34 eV.", "These further numbers aren't settled. A state at a charge of 0 isn't counted, since a carrier is bound less than in r²SCAN with its self-interaction taken out. If it is counted, then by HSE06's own states, at +1, 0 and −1, the metastable (+1/0) lies 0.22 eV below the conduction-band bottom.", "No starting structure put a second electron into the first one's distortion, so a state with two may lie lower than any here, which would deepen its level or add one.", "HSE06 often makes so wide a gap too narrow, by a few tenths of an eV or, in the widest, by over 2 eV, so levels may lie further from one edge or both than is given, and one just inside the true gap may be missed.", "Another form of this crystal is 1 meV per atom lower, so this one may be unstable to a distortion that this supercell can't hold."]}, "run_times": {"this_property": ["Our DFT code, r²SCAN single point (12 atoms, 72 k-points): 22 s on 4 vCPUs (Intel Xeon).", "Our DFT code, HSE06 single point (12 atoms, 72 k-points): 31 s on 16 vCPUs (AMD EPYC).", "Our DFT code, r²SCAN single point with band energies (12 atoms, 128 k-points, bands at 4 k-points): 31 s on 4 vCPUs (Intel Xeon).", "Our DFT code, r²SCAN DFPT Γ-point phonons, permittivity and Born charges with their ground state (12 atoms, 98 k-points, further k-points of its own for the field's response): 44 s on 16 vCPUs (AMD EPYC).", "pydefect, finite-size charge corrections, 57 runs: 2 to 7 s each on 4 vCPUs, summing to 2.4 min.", "Its runs, timed or not, include those on the perfect crystal, and the semilocal search for the defect's structures."]}}